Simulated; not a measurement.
{"material": "amorphous Si₀.₈Y₀.₂O₁.₃₈N₀.₃₅ on GaN", "family": "amorphous insulators on GaN and silicon carbide", "design": {"channel": "GaN", "host": "Si", "guest": "Y", "share": 0.2, "nitrogen": 0.2}, "what": "one periodic stack of amorphous Si₀.₈Y₀.₂O₁.₃₈N₀.₃₅ and GaN(0001), with two interfaces", "formula": "Ga120Y9H18N137O69Si36", "method": "Quenched from the melt with the learned potential PET-MAD, and partly relaxed in r²SCAN with the channel's inner planes held. The barriers use this stack's line-up, HSE06 edges for the channel, and dielectric-dependent PBE0 edges for the vibrating glass. The channel is two mirrored halves, whose backs are capped with hydrogen and face each other across a gap.", "check_against_measurements": {"summary": "Barriers for holes were compared with 18 photoemission values from three groups, mostly of simple oxides on GaN. A change of insulator within one group's values was 0.63 eV off, against 1.03 eV for predicting no change, but among the metal oxides alone it was hardly better than predicting no change. Barriers for electrons failed the same check (1.6 eV off, no better than no change), and oxynitrides, the interface's own dipole and the other properties are unchecked.", "properties": {"barrier for holes": {"bar": "missed, with an error in a change of 0.63 eV, where 0.5 was allowed and predicting no change gives 1.03", "least_change_taken_as_resolved": "0.65 eV"}}, "failed": {"barrier for electrons": "an error in a change of 1.63 eV, against a bar of 0.50 and 1.60 for predicting no change"}}, "known_limit": "Against 12 measured cases on GaN and SiC, ten of this method's conduction edges were within about 0.8 eV, as often high as low. MgO's was about 3 eV too low, and that of an oxide of Al and Ti 1.5 eV too high. So a change in the barrier for electrons between insulators was no better than predicting none.", "caveats": ["By our own rule, a cell is partly crystallised if its cations' strongest Bragg peak is over half a perfect crystal's. Glassy ones have 0.15 to 0.4 of it, and some lie between.", "The hybrid's gaps of these glasses can miss those of real films by about 2 eV either way. Silica's is 9.9 eV against a measured 8.9 (Afanas'ev and Stesmans, 2000), and MgO's barriers on GaN are 2.3 eV for holes and 0.1 for electrons, against a measured 1.2 and 2.8 (Supardan and colleagues, 2019)."], "against_photoemission": "This very pair wasn't compared. In the check's SiO₂ on GaN, the barrier for holes is within 0.1 eV of the median of 2 series of measurements (whose values span 1.2 eV). Nitrogen moves the valence edge, and this design may miss by another amount.", "quench_ps": 13.8, "partly_crystallised": false, "strongest_bragg_peak_of_the_cations": 0.198, "barriers_ev": {"electrons": 3.098, "holes": 0.518}, "r2scan_gap_at_one_k_point_ev": 1.656, "largest_force_left_ev_angstrom": 0.039, "structure_from_learned_potential": {"lattice_angstrom": [[9.567, 5.524, 0.0], [-9.567, 5.524, 0.0], [0.0, 0.0, 47.829]], "sites_fractional": [["Ga", 0.9941, 0.4921, 0.5871], ["Ga", 0.1599, 0.8223, 0.5898], ["Ga", 0.9925, 0.99, 0.5915], ["Ga", 0.1676, 0.3365, 0.5958], ["Ga", 0.3189, 0.645, 0.5871], ["Ga", 0.3251, 0.1597, 0.5801], ["Ga", 0.5033, 0.4989, 0.5815], ["Ga", 0.6673, 0.8297, 0.5861], ["Ga", 0.4982, 0.9999, 0.5886], ["Ga", 0.6655, 0.3279, 0.585], ["Ga", 0.8334, 0.661, 0.5855], ["Ga", 0.8298, 0.1571, 0.5844], ["N", 0.1611, 0.6606, 0.5734], ["N", 0.3275, 0.9923, 0.5743], ["N", 0.1587, 0.1635, 0.5763], ["N", 0.3333, 0.4879, 0.5731], ["N", 0.4912, 0.8251, 0.5768], ["N", 0.4953, 0.3268, 0.5728], ["N", 0.6667, 0.6616, 0.5715], ["N", 0.8342, 0.9923, 0.572], ["N", 0.6618, 0.1597, 0.5724], ["N", 0.8309, 0.4937, 0.5717], ["N", 0.0015, 0.8316, 0.5742], ["N", 0.0013, 0.3276, 0.5756], ["Ga", 0.1653, 0.6663, 0.5327], ["Ga", 0.3323, 0.9966, 0.5323], ["Ga", 0.1618, 0.1665, 0.5335], ["Ga", 0.3317, 0.4976, 0.5322], ["Ga", 0.4988, 0.8322, 0.5336], ["Ga", 0.5007, 0.3332, 0.5309], ["Ga", 0.6679, 0.6671, 0.5312], ["Ga", 0.8344, 0.9987, 0.5322], ["Ga", 0.6662, 0.1655, 0.532], ["Ga", 0.8341, 0.5, 0.5318], ["Ga", 0.0011, 0.8345, 0.5333], ["Ga", 0.0014, 0.3332, 0.5337], ["N", 0.0, 0.5, 0.5189], ["N", 0.1667, 0.8333, 0.5189], ["N", 0.0, 0.0, 0.5189], ["N", 0.1667, 0.3333, 0.5189], ["N", 0.3333, 0.6667, 0.5189], ["N", 0.3333, 0.1667, 0.5189], ["N", 0.5, 0.5, 0.5189], ["N", 0.6667, 0.8333, 0.5189], ["N", 0.5, 0.0, 0.5189], ["N", 0.6667, 0.3333, 0.5189], ["N", 0.8333, 0.6667, 0.5189], ["N", 0.8333, 0.1667, 0.5189], ["Ga", 0.0, 0.5, 0.478], ["Ga", 0.1667, 0.8333, 0.478], ["Ga", 0.0, 0.0, 0.478], ["Ga", 0.1667, 0.3333, 0.478], ["Ga", 0.3333, 0.6667, 0.478], ["Ga", 0.3333, 0.1667, 0.478], ["Ga", 0.5, 0.5, 0.478], ["Ga", 0.6667, 0.8333, 0.478], ["Ga", 0.5, 0.0, 0.478], ["Ga", 0.6667, 0.3333, 0.478], ["Ga", 0.8333, 0.6667, 0.478], ["Ga", 0.8333, 0.1667, 0.478], ["N", 0.1667, 0.6667, 0.4646], ["N", 0.3333, 1.0, 0.4646], ["N", 0.1667, 0.1667, 0.4646], ["N", 0.3333, 0.5, 0.4646], ["N", 0.5, 0.8333, 0.4646], ["N", 0.5, 0.3333, 0.4646], ["N", 0.6667, 0.6667, 0.4646], ["N", 0.8333, 1.0, 0.4646], ["N", 0.6667, 0.1667, 0.4646], ["N", 0.8333, 0.5, 0.4646], ["N", 0.0, 0.8333, 0.4646], ["N", 1.0, 0.3333, 0.4646], ["Ga", 0.1667, 0.6667, 0.4237], ["Ga", 0.3333, 1.0, 0.4237], ["Ga", 0.1667, 0.1667, 0.4237], ["Ga", 0.3333, 0.5, 0.4237], ["Ga", 0.5, 0.8333, 0.4237], ["Ga", 0.5, 0.3333, 0.4237], ["Ga", 0.6667, 0.6667, 0.4237], ["Ga", 0.8333, 1.0, 0.4237], ["Ga", 0.6667, 0.1667, 0.4237], ["Ga", 0.8333, 0.5, 0.4237], ["Ga", 0.0, 0.8333, 0.4237], ["Ga", 1.0, 0.3333, 0.4237], ["N", 0.0, 0.5, 0.4103], ["N", 0.1667, 0.8333, 0.4103], ["N", 0.0, 0.0, 0.4103], ["N", 0.1667, 0.3333, 0.4103], ["N", 0.3333, 0.6667, 0.4103], ["N", 0.3333, 0.1667, 0.4103], ["N", 0.5, 0.5, 0.4103], ["N", 0.6667, 0.8333, 0.4103], ["N", 0.5, 0.0, 0.4103], ["N", 0.6667, 0.3333, 0.4103], ["N", 0.8333, 0.6667, 0.4103], ["N", 0.8333, 0.1667, 0.4103], ["Ga", 0.0, 0.5, 0.3694], ["Ga", 0.1667, 0.8333, 0.3694], ["Ga", 0.0, 0.0, 0.3694], ["Ga", 0.1667, 0.3333, 0.3694], ["Ga", 0.3333, 0.6667, 0.3694], ["Ga", 0.3333, 0.1667, 0.3694], ["Ga", 0.5, 0.5, 0.3694], ["Ga", 0.6667, 0.8333, 0.3694], ["Ga", 0.5, 0.0, 0.3694], ["Ga", 0.6667, 0.3333, 0.3694], ["Ga", 0.8333, 0.6667, 0.3694], ["Ga", 0.8333, 0.1667, 0.3694], ["N", 0.1667, 0.6667, 0.356], ["N", 0.3333, 1.0, 0.356], ["N", 0.1667, 0.1667, 0.356], ["N", 0.3333, 0.5, 0.356], ["N", 0.5, 0.8333, 0.356], ["N", 0.5, 0.3333, 0.356], ["N", 0.6667, 0.6667, 0.356], ["N", 0.8333, 1.0, 0.356], ["N", 0.6667, 0.1667, 0.356], ["N", 0.8333, 0.5, 0.356], ["N", 0.0, 0.8333, 0.356], ["N", 1.0, 0.3333, 0.356], ["H", 0.3333, 1.0, 0.3347], ["H", 0.1667, 0.1667, 0.3347], ["H", 0.3333, 0.5, 0.3347], ["H", 0.5, 0.8333, 0.3347], ["H", 0.6667, 0.6667, 0.3347], ["H", 0.6667, 0.1667, 0.3347], ["H", 0.8333, 0.5, 0.3347], ["H", 0.0, 0.8333, 0.3347], ["H", 1.0, 0.3333, 0.3347], ["Ga", 0.9953, 0.503, 0.9995], ["Ga", 0.1655, 0.8347, 0.0012], ["Ga", 0.0025, 0.0028, 0.0036], ["Ga", 0.1685, 0.3447, 0.999], ["Ga", 0.3378, 0.671, 0.0034], ["Ga", 0.3287, 0.1672, 0.0008], ["Ga", 0.4985, 0.4982, 0.002], ["Ga", 0.6711, 0.8392, 0.0014], ["Ga", 0.5096, 0.0043, 0.0008], ["Ga", 0.6584, 0.3362, 0.9979], ["Ga", 0.8305, 0.6681, 0.9993], ["Ga", 0.8425, 0.1733, 0.9986], ["N", 0.1676, 0.6672, 0.0131], ["N", 0.3369, 0.0008, 0.0125], ["N", 0.1645, 0.1749, 0.0139], ["N", 0.3347, 0.503, 0.0143], ["N", 0.5033, 0.8356, 0.0152], ["N", 0.4952, 0.3321, 0.0148], ["N", 0.6643, 0.6668, 0.0133], ["N", 0.8363, 0.0074, 0.0143], ["N", 0.6743, 0.1759, 0.0115], ["N", 0.8263, 0.5002, 0.013], ["N", 0.9984, 0.8332, 0.0151], ["N", 0.0012, 0.3406, 0.013], ["Ga", 0.166, 0.6662, 0.0544], ["Ga", 0.334, 0.0001, 0.0541], ["Ga", 0.1669, 0.1685, 0.0546], ["Ga", 0.3332, 0.4994, 0.055], ["Ga", 0.5008, 0.8338, 0.0554], ["Ga", 0.5001, 0.3331, 0.0548], ["Ga", 0.6669, 0.6666, 0.0543], ["Ga", 0.8337, 0.0016, 0.0548], ["Ga", 0.6687, 0.1692, 0.0535], ["Ga", 0.8317, 0.4997, 0.0538], ["Ga", 0.9992, 0.8324, 0.0551], ["Ga", 0.0001, 0.3342, 0.0539], ["N", 0.0, 0.5, 0.0677], ["N", 0.1667, 0.8333, 0.0677], ["N", 0.0, 0.0, 0.0677], ["N", 0.1667, 0.3333, 0.0677], ["N", 0.3333, 0.6667, 0.0677], ["N", 0.3333, 0.1667, 0.0677], ["N", 0.5, 0.5, 0.0677], ["N", 0.6667, 0.8333, 0.0677], ["N", 0.5, 0.0, 0.0677], ["N", 0.6667, 0.3333, 0.0677], ["N", 0.8333, 0.6667, 0.0677], ["N", 0.8333, 0.1667, 0.0677], ["Ga", 0.0, 0.5, 0.1086], ["Ga", 0.1667, 0.8333, 0.1086], ["Ga", 0.0, 0.0, 0.1086], ["Ga", 0.1667, 0.3333, 0.1086], ["Ga", 0.3333, 0.6667, 0.1086], ["Ga", 0.3333, 0.1667, 0.1086], ["Ga", 0.5, 0.5, 0.1086], ["Ga", 0.6667, 0.8333, 0.1086], ["Ga", 0.5, 0.0, 0.1086], ["Ga", 0.6667, 0.3333, 0.1086], ["Ga", 0.8333, 0.6667, 0.1086], ["Ga", 0.8333, 0.1667, 0.1086], ["N", 0.1667, 0.6667, 0.122], ["N", 0.3333, 1.0, 0.122], ["N", 0.1667, 0.1667, 0.122], ["N", 0.3333, 0.5, 0.122], ["N", 0.5, 0.8333, 0.122], ["N", 0.5, 0.3333, 0.122], ["N", 0.6667, 0.6667, 0.122], ["N", 0.8333, 1.0, 0.122], ["N", 0.6667, 0.1667, 0.122], ["N", 0.8333, 0.5, 0.122], ["N", 0.0, 0.8333, 0.122], ["N", 1.0, 0.3333, 0.122], ["Ga", 0.1667, 0.6667, 0.1629], ["Ga", 0.3333, 1.0, 0.1629], ["Ga", 0.1667, 0.1667, 0.1629], ["Ga", 0.3333, 0.5, 0.1629], ["Ga", 0.5, 0.8333, 0.1629], ["Ga", 0.5, 0.3333, 0.1629], ["Ga", 0.6667, 0.6667, 0.1629], ["Ga", 0.8333, 1.0, 0.1629], ["Ga", 0.6667, 0.1667, 0.1629], ["Ga", 0.8333, 0.5, 0.1629], ["Ga", 0.0, 0.8333, 0.1629], ["Ga", 1.0, 0.3333, 0.1629], ["N", 0.0, 0.5, 0.1763], ["N", 0.1667, 0.8333, 0.1763], ["N", 0.0, 0.0, 0.1763], ["N", 0.1667, 0.3333, 0.1763], ["N", 0.3333, 0.6667, 0.1763], ["N", 0.3333, 0.1667, 0.1763], ["N", 0.5, 0.5, 0.1763], ["N", 0.6667, 0.8333, 0.1763], ["N", 0.5, 0.0, 0.1763], ["N", 0.6667, 0.3333, 0.1763], ["N", 0.8333, 0.6667, 0.1763], ["N", 0.8333, 0.1667, 0.1763], ["Ga", 0.0, 0.5, 0.2172], ["Ga", 0.1667, 0.8333, 0.2172], ["Ga", 0.0, 0.0, 0.2172], ["Ga", 0.1667, 0.3333, 0.2172], ["Ga", 0.3333, 0.6667, 0.2172], ["Ga", 0.3333, 0.1667, 0.2172], ["Ga", 0.5, 0.5, 0.2172], ["Ga", 0.6667, 0.8333, 0.2172], ["Ga", 0.5, 0.0, 0.2172], ["Ga", 0.6667, 0.3333, 0.2172], ["Ga", 0.8333, 0.6667, 0.2172], ["Ga", 0.8333, 0.1667, 0.2172], ["N", 0.1667, 0.6667, 0.2306], ["N", 0.3333, 1.0, 0.2306], ["N", 0.1667, 0.1667, 0.2306], ["N", 0.3333, 0.5, 0.2306], ["N", 0.5, 0.8333, 0.2306], ["N", 0.5, 0.3333, 0.2306], ["N", 0.6667, 0.6667, 0.2306], ["N", 0.8333, 1.0, 0.2306], ["N", 0.6667, 0.1667, 0.2306], ["N", 0.8333, 0.5, 0.2306], ["N", 0.0, 0.8333, 0.2306], ["N", 1.0, 0.3333, 0.2306], ["H", 0.3333, 1.0, 0.2519], ["H", 0.1667, 0.1667, 0.2519], ["H", 0.3333, 0.5, 0.2519], ["H", 0.5, 0.8333, 0.2519], ["H", 0.6667, 0.6667, 0.2519], ["H", 0.6667, 0.1667, 0.2519], ["H", 0.8333, 0.5, 0.2519], ["H", 0.0, 0.8333, 0.2519], ["H", 1.0, 0.3333, 0.2519], ["N", 0.6623, 0.3486, 0.6236], ["O", 0.579, 0.9752, 0.9668], ["Y", 0.1022, 0.8536, 0.8726], ["Si", 0.1007, 0.8352, 0.7257], ["O", 0.9697, 0.2919, 0.9109], ["O", 0.9904, 0.3552, 0.8532], ["O", 0.0515, 0.3575, 0.7314], ["O", 0.0, 0.514, 0.6964], ["Si", 0.4417, 0.5919, 0.8837], ["O", 0.5474, 0.7256, 0.7921], ["O", 0.0549, 0.7044, 0.919], ["O", 0.7973, 0.4424, 0.8285], ["Si", 0.7347, 0.7522, 0.8589], ["O", 0.6134, 0.669, 0.8828], ["Si", 0.5824, 0.6329, 0.6724], ["O", 0.3148, 0.2536, 0.828], ["O", 0.9076, 0.6622, 0.7946], ["O", 0.3334, 0.8683, 0.9488], ["O", 0.9957, 0.8852, 0.714], ["O", 0.9648, 0.5197, 0.9622], ["O", 0.0577, 0.1667, 0.8764], ["O", 0.5345, 0.2304, 0.8387], ["O", 0.6603, 0.9442, 0.6642], ["O", 0.681, 0.2478, 0.7949], ["O", 0.3814, 0.5541, 0.9164], ["Si", 0.6671, 0.8682, 0.8043], ["N", 0.1662, 0.0991, 0.6801], ["Si", 0.1606, 0.0796, 0.9426], ["O", 0.4536, 0.4655, 0.9618], ["O", 0.5786, 0.5586, 0.747], ["O", 0.7313, 0.8566, 0.9648], ["Si", 0.5534, 0.0791, 0.7903], ["O", 0.5963, 0.328, 0.9614], ["N", 0.9025, 0.8677, 0.8688], ["N", 0.2248, 0.9952, 0.7389], ["O", 0.1765, 0.8013, 0.6281], ["O", 0.7599, 0.2837, 0.7119], ["O", 0.5517, 0.0354, 0.7589], ["Si", 0.2187, 0.4529, 0.722], ["Si", 0.858, 0.8442, 0.9501], ["N", 0.9747, 0.9533, 0.6322], ["Si", 0.0882, 0.2665, 0.7531], ["N", 0.8075, 0.084, 0.871], ["O", 0.5026, 0.3025, 0.7267], ["Si", 0.4546, 0.3094, 0.947], ["O", 0.3656, 0.452, 0.8668], ["Y", 0.364, 0.334, 0.6678], ["N", 0.18, 0.4109, 0.9597], ["Si", 0.4306, 0.8445, 0.888], ["O", 0.9803, 0.0756, 0.8287], ["Si", 0.1136, 0.6316, 0.7172], ["Y", 0.2981, 0.244, 0.8757], ["O", 0.4894, 0.0562, 0.6259], ["Si", 0.4657, 0.8469, 0.9473], ["O", 0.0827, 0.1414, 0.7345], ["Si", 0.1216, 0.0525, 0.7141], ["O", 0.2624, 0.3999, 0.752], ["O", 0.5145, 0.7157, 0.6889], ["Y", 0.3091, 0.9529, 0.6607], ["Si", 0.5043, 0.8467, 0.6763], ["O", 0.287, 0.8436, 0.8968], ["O", 0.7431, 0.6396, 0.8384], ["Si", 0.6563, 0.9886, 0.8482], ["O", 0.3901, 0.6987, 0.873], ["Si", 0.6032, 0.4698, 0.7241], ["Y", 0.9323, 0.3431, 0.8093], ["Si", 0.0461, 0.2809, 0.9404], ["O", 0.9506, 0.4924, 0.626], ["Si", 0.8066, 0.4969, 0.636], ["O", 0.4893, 0.5372, 0.6464], ["O", 0.215, 0.5166, 0.6168], ["Si", 0.9815, 0.0558, 0.7953], ["Si", 0.8183, 0.7916, 0.6377], ["O", 0.0154, 0.9802, 0.9643], ["Si", 0.6395, 0.3431, 0.8154], ["O", 0.9316, 0.1307, 0.6666], ["O", 0.9037, 0.1881, 0.9599], ["N", 0.6841, 0.8528, 0.8405], ["O", 0.2747, 0.0375, 0.853], ["O", 0.4026, 0.683, 0.9635], ["Si", 0.0545, 0.1017, 0.6532], ["N", 0.1793, 0.9841, 0.9182], ["O", 0.1767, 0.8267, 0.7867], ["Si", 0.9791, 0.6615, 0.9499], ["O", 0.0041, 0.6804, 0.8462], ["O", 0.1115, 0.1855, 0.9299], ["Si", 0.229, 0.9868, 0.7764], ["O", 0.821, 0.9291, 0.7888], ["N", 0.048, 0.6833, 0.7436], ["N", 0.6275, 0.0052, 0.8127], ["O", 0.7124, 0.193, 0.6609], ["O", 0.1076, 0.0221, 0.7876], ["O", 0.7911, 0.4745, 0.6693], ["Si", 0.9623, 0.248, 0.8772], ["Si", 0.9265, 0.023, 0.8599], ["Y", 0.1567, 0.6061, 0.6489], ["O", 0.5242, 0.9709, 0.8664], ["O", 0.7702, 0.5181, 0.7211], ["N", 0.308, 0.1745, 0.9625], ["O", 0.1681, 0.2415, 0.6339], ["Si", 0.5905, 0.2036, 0.6438], ["O", 0.2464, 0.6128, 0.7227], ["Si", 0.8236, 0.4372, 0.7003], ["O", 0.0543, 0.5373, 0.7896], ["Y", 0.5486, 0.137, 0.7209], ["O", 0.1141, 0.8014, 0.9641], ["N", 0.8442, 0.6885, 0.9587], ["Y", 0.7558, 0.0199, 0.9245], ["Si", 0.78, 0.0945, 0.6531], ["O", 0.5569, 0.5032, 0.6933], ["O", 0.2602, 0.4165, 0.6932], ["O", 0.751, 0.7403, 0.669], ["N", 0.8296, 0.6521, 0.6247], ["Si", 0.2096, 0.8547, 0.9276], ["O", 0.3687, 0.7803, 0.6554], ["O", 0.4337, 0.3107, 0.9145], ["Si", 0.8687, 0.6158, 0.8273], ["O", 0.1616, 0.7798, 0.6986], ["O", 0.8598, 0.9073, 0.9204], ["Si", 0.0454, 0.6712, 0.7796], ["O", 0.696, 0.804, 0.6217], ["Y", 0.463, 0.509, 0.7828], ["Si", 0.3675, 0.1432, 0.8272], ["N", 0.3872, 0.0751, 0.7958], ["O", 0.7983, 0.1074, 0.6203], ["N", 0.5329, 0.8648, 0.9161], ["O", 0.5813, 0.4273, 0.8], ["N", 0.0096, 0.2137, 0.7835], ["O", 0.4639, 0.9494, 0.6937], ["Si", 0.3485, 0.5213, 0.9484], ["O", 0.469, 0.1913, 0.6656]]}, "structure_after_r2scan": {"lattice_angstrom": [[9.567, 5.524, 0.0], [-9.567, 5.524, 0.0], [0.0, 0.0, 47.829]], "sites_fractional": [["Ga", 0.9972, 0.495, 0.5861], ["Ga", 0.1619, 0.8259, 0.5891], ["Ga", 0.9974, 0.9951, 0.59], ["Ga", 0.1725, 0.3424, 0.5943], ["Ga", 0.3219, 0.6478, 0.587], ["Ga", 0.3296, 0.1654, 0.5803], ["Ga", 0.5091, 0.5087, 0.5915], ["Ga", 0.6701, 0.831, 0.5852], ["Ga", 0.5007, 0.0025, 0.5877], ["Ga", 0.6668, 0.3302, 0.5843], ["Ga", 0.8354, 0.6631, 0.584], ["Ga", 0.8329, 0.1617, 0.5838], ["N", 0.1642, 0.6637, 0.5731], ["N", 0.3299, 0.996, 0.574], ["N", 0.1616, 0.1666, 0.5754], ["N", 0.3415, 0.4924, 0.5741], ["N", 0.4943, 0.8279, 0.5764], ["N", 0.4979, 0.3352, 0.5744], ["N", 0.6656, 0.6607, 0.5721], ["N", 0.8362, 0.9964, 0.572], ["N", 0.6645, 0.1623, 0.5718], ["N", 0.8334, 0.4955, 0.571], ["N", 0.0036, 0.8348, 0.5733], ["N", 0.0048, 0.3313, 0.5747], ["Ga", 0.1661, 0.6667, 0.5326], ["Ga", 0.3323, 0.9974, 0.5323], ["Ga", 0.1627, 0.1669, 0.5333], ["Ga", 0.3346, 0.4975, 0.5335], ["Ga", 0.4988, 0.8322, 0.5336], ["Ga", 0.5009, 0.3365, 0.5324], ["Ga", 0.6654, 0.6646, 0.5322], ["Ga", 0.8344, 0.9991, 0.5321], ["Ga", 0.6664, 0.1659, 0.5317], ["Ga", 0.8342, 0.5, 0.5314], ["Ga", 0.0013, 0.8347, 0.5329], ["Ga", 0.0023, 0.3339, 0.5334], ["N", 0.0, 0.5, 0.5189], ["N", 0.1667, 0.8333, 0.5189], ["N", 0.0, 0.0, 0.5189], ["N", 0.1667, 0.3333, 0.5189], ["N", 0.3333, 0.6667, 0.5189], ["N", 0.3333, 0.1667, 0.5189], ["N", 0.5, 0.5, 0.5189], ["N", 0.6667, 0.8333, 0.5189], ["N", 0.5, 0.0, 0.5189], ["N", 0.6667, 0.3333, 0.5189], ["N", 0.8333, 0.6667, 0.5189], ["N", 0.8333, 0.1667, 0.5189], ["Ga", 0.0, 0.5, 0.478], ["Ga", 0.1667, 0.8333, 0.478], ["Ga", 0.0, 0.0, 0.478], ["Ga", 0.1667, 0.3333, 0.478], ["Ga", 0.3333, 0.6667, 0.478], ["Ga", 0.3333, 0.1667, 0.478], ["Ga", 0.5, 0.5, 0.478], ["Ga", 0.6667, 0.8333, 0.478], ["Ga", 0.5, 0.0, 0.478], ["Ga", 0.6667, 0.3333, 0.478], ["Ga", 0.8333, 0.6667, 0.478], ["Ga", 0.8333, 0.1667, 0.478], ["N", 0.1667, 0.6667, 0.4646], ["N", 0.3333, 1.0, 0.4646], ["N", 0.1667, 0.1667, 0.4646], ["N", 0.3333, 0.5, 0.4646], ["N", 0.5, 0.8333, 0.4646], ["N", 0.5, 0.3333, 0.4646], ["N", 0.6667, 0.6667, 0.4646], ["N", 0.8333, 1.0, 0.4646], ["N", 0.6667, 0.1667, 0.4646], ["N", 0.8333, 0.5, 0.4646], ["N", 0.0, 0.8333, 0.4646], ["N", 1.0, 0.3333, 0.4646], ["Ga", 0.1667, 0.6667, 0.4237], ["Ga", 0.3333, 1.0, 0.4237], ["Ga", 0.1667, 0.1667, 0.4237], ["Ga", 0.3333, 0.5, 0.4237], ["Ga", 0.5, 0.8333, 0.4237], ["Ga", 0.5, 0.3333, 0.4237], ["Ga", 0.6667, 0.6667, 0.4237], ["Ga", 0.8333, 1.0, 0.4237], ["Ga", 0.6667, 0.1667, 0.4237], ["Ga", 0.8333, 0.5, 0.4237], ["Ga", 0.0, 0.8333, 0.4237], ["Ga", 1.0, 0.3333, 0.4237], ["N", 0.0, 0.5, 0.4103], ["N", 0.1667, 0.8333, 0.4103], ["N", 0.0, 0.0, 0.4103], ["N", 0.1667, 0.3333, 0.4103], ["N", 0.3333, 0.6667, 0.4103], ["N", 0.3333, 0.1667, 0.4103], ["N", 0.5, 0.5, 0.4103], ["N", 0.6667, 0.8333, 0.4103], ["N", 0.5, 0.0, 0.4103], ["N", 0.6667, 0.3333, 0.4103], ["N", 0.8333, 0.6667, 0.4103], ["N", 0.8333, 0.1667, 0.4103], ["Ga", 0.0, 0.5, 0.3694], ["Ga", 0.1667, 0.8333, 0.3694], ["Ga", 0.0, 0.0, 0.3694], ["Ga", 0.1667, 0.3333, 0.3694], ["Ga", 0.3333, 0.6667, 0.3694], ["Ga", 0.3333, 0.1667, 0.3694], ["Ga", 0.5, 0.5, 0.3694], ["Ga", 0.6667, 0.8333, 0.3694], ["Ga", 0.5, 0.0, 0.3694], ["Ga", 0.6667, 0.3333, 0.3694], ["Ga", 0.8333, 0.6667, 0.3694], ["Ga", 0.8333, 0.1667, 0.3694], ["N", 0.1667, 0.6667, 0.356], ["N", 0.3333, 1.0, 0.356], ["N", 0.1667, 0.1667, 0.356], ["N", 0.3333, 0.5, 0.356], ["N", 0.5, 0.8333, 0.356], ["N", 0.5, 0.3333, 0.356], ["N", 0.6667, 0.6667, 0.356], ["N", 0.8333, 1.0, 0.356], ["N", 0.6667, 0.1667, 0.356], ["N", 0.8333, 0.5, 0.356], ["N", 0.0, 0.8333, 0.356], ["N", 1.0, 0.3333, 0.356], ["H", 0.3333, 1.0, 0.3347], ["H", 0.1667, 0.1667, 0.3347], ["H", 0.3333, 0.5, 0.3347], ["H", 0.5, 0.8333, 0.3347], ["H", 0.6667, 0.6667, 0.3347], ["H", 0.6667, 0.1667, 0.3347], ["H", 0.8333, 0.5, 0.3347], ["H", 0.0, 0.8333, 0.3347], ["H", 1.0, 0.3333, 0.3347], ["Ga", 0.996, 0.5037, 0.9991], ["Ga", 0.1654, 0.8347, 0.0012], ["Ga", 0.0029, 0.0029, 0.0026], ["Ga", 0.1698, 0.346, 0.9978], ["Ga", 0.3389, 0.6722, 0.0025], ["Ga", 0.3282, 0.1674, 0.9998], ["Ga", 0.499, 0.4989, 0.0013], ["Ga", 0.6718, 0.8396, 0.0005], ["Ga", 0.51, 0.0044, 0.0003], ["Ga", 0.6582, 0.3362, 0.9973], ["Ga", 0.8314, 0.6688, 0.9984], ["Ga", 0.8435, 0.1736, 0.9978], ["N", 0.1687, 0.6675, 0.0131], ["N", 0.3377, 0.0017, 0.0122], ["N", 0.1646, 0.1752, 0.0134], ["N", 0.3354, 0.5041, 0.0137], ["N", 0.5045, 0.836, 0.0148], ["N", 0.495, 0.3326, 0.0143], ["N", 0.6652, 0.6673, 0.0128], ["N", 0.8369, 0.0077, 0.0137], ["N", 0.6749, 0.1763, 0.0111], ["N", 0.8266, 0.5005, 0.0126], ["N", 0.9982, 0.8342, 0.0149], ["N", 0.0026, 0.341, 0.0125], ["Ga", 0.1663, 0.6662, 0.0543], ["Ga", 0.3342, 0.0004, 0.0538], ["Ga", 0.1666, 0.1686, 0.0541], ["Ga", 0.3331, 0.4995, 0.0546], ["Ga", 0.5009, 0.8338, 0.055], ["Ga", 0.4998, 0.3331, 0.0544], ["Ga", 0.6671, 0.6667, 0.054], ["Ga", 0.8339, 0.0017, 0.0544], ["Ga", 0.669, 0.1693, 0.0532], ["Ga", 0.8316, 0.4999, 0.0534], ["Ga", 0.9989, 0.8326, 0.0549], ["Ga", 0.0004, 0.3343, 0.0535], ["N", 0.0, 0.5, 0.0677], ["N", 0.1667, 0.8333, 0.0677], ["N", 0.0, 0.0, 0.0677], ["N", 0.1667, 0.3333, 0.0677], ["N", 0.3333, 0.6667, 0.0677], ["N", 0.3333, 0.1667, 0.0677], ["N", 0.5, 0.5, 0.0677], ["N", 0.6667, 0.8333, 0.0677], ["N", 0.5, 0.0, 0.0677], ["N", 0.6667, 0.3333, 0.0677], ["N", 0.8333, 0.6667, 0.0677], ["N", 0.8333, 0.1667, 0.0677], ["Ga", 0.0, 0.5, 0.1086], ["Ga", 0.1667, 0.8333, 0.1086], ["Ga", 0.0, 0.0, 0.1086], ["Ga", 0.1667, 0.3333, 0.1086], ["Ga", 0.3333, 0.6667, 0.1086], ["Ga", 0.3333, 0.1667, 0.1086], ["Ga", 0.5, 0.5, 0.1086], ["Ga", 0.6667, 0.8333, 0.1086], ["Ga", 0.5, 0.0, 0.1086], ["Ga", 0.6667, 0.3333, 0.1086], ["Ga", 0.8333, 0.6667, 0.1086], ["Ga", 0.8333, 0.1667, 0.1086], ["N", 0.1667, 0.6667, 0.122], ["N", 0.3333, 1.0, 0.122], ["N", 0.1667, 0.1667, 0.122], ["N", 0.3333, 0.5, 0.122], ["N", 0.5, 0.8333, 0.122], ["N", 0.5, 0.3333, 0.122], ["N", 0.6667, 0.6667, 0.122], ["N", 0.8333, 1.0, 0.122], ["N", 0.6667, 0.1667, 0.122], ["N", 0.8333, 0.5, 0.122], ["N", 0.0, 0.8333, 0.122], ["N", 1.0, 0.3333, 0.122], ["Ga", 0.1667, 0.6667, 0.1629], ["Ga", 0.3333, 1.0, 0.1629], ["Ga", 0.1667, 0.1667, 0.1629], ["Ga", 0.3333, 0.5, 0.1629], ["Ga", 0.5, 0.8333, 0.1629], ["Ga", 0.5, 0.3333, 0.1629], ["Ga", 0.6667, 0.6667, 0.1629], ["Ga", 0.8333, 1.0, 0.1629], ["Ga", 0.6667, 0.1667, 0.1629], ["Ga", 0.8333, 0.5, 0.1629], ["Ga", 0.0, 0.8333, 0.1629], ["Ga", 1.0, 0.3333, 0.1629], ["N", 0.0, 0.5, 0.1763], ["N", 0.1667, 0.8333, 0.1763], ["N", 0.0, 0.0, 0.1763], ["N", 0.1667, 0.3333, 0.1763], ["N", 0.3333, 0.6667, 0.1763], ["N", 0.3333, 0.1667, 0.1763], ["N", 0.5, 0.5, 0.1763], ["N", 0.6667, 0.8333, 0.1763], ["N", 0.5, 0.0, 0.1763], ["N", 0.6667, 0.3333, 0.1763], ["N", 0.8333, 0.6667, 0.1763], ["N", 0.8333, 0.1667, 0.1763], ["Ga", 0.0, 0.5, 0.2172], ["Ga", 0.1667, 0.8333, 0.2172], ["Ga", 0.0, 0.0, 0.2172], ["Ga", 0.1667, 0.3333, 0.2172], ["Ga", 0.3333, 0.6667, 0.2172], ["Ga", 0.3333, 0.1667, 0.2172], ["Ga", 0.5, 0.5, 0.2172], ["Ga", 0.6667, 0.8333, 0.2172], ["Ga", 0.5, 0.0, 0.2172], ["Ga", 0.6667, 0.3333, 0.2172], ["Ga", 0.8333, 0.6667, 0.2172], ["Ga", 0.8333, 0.1667, 0.2172], ["N", 0.1667, 0.6667, 0.2306], ["N", 0.3333, 1.0, 0.2306], ["N", 0.1667, 0.1667, 0.2306], ["N", 0.3333, 0.5, 0.2306], ["N", 0.5, 0.8333, 0.2306], ["N", 0.5, 0.3333, 0.2306], ["N", 0.6667, 0.6667, 0.2306], ["N", 0.8333, 1.0, 0.2306], ["N", 0.6667, 0.1667, 0.2306], ["N", 0.8333, 0.5, 0.2306], ["N", 0.0, 0.8333, 0.2306], ["N", 1.0, 0.3333, 0.2306], ["H", 0.3333, 1.0, 0.2519], ["H", 0.1667, 0.1667, 0.2519], ["H", 0.3333, 0.5, 0.2519], ["H", 0.5, 0.8333, 0.2519], ["H", 0.6667, 0.6667, 0.2519], ["H", 0.6667, 0.1667, 0.2519], ["H", 0.8333, 0.5, 0.2519], ["H", 0.0, 0.8333, 0.2519], ["H", 1.0, 0.3333, 0.2519], ["N", 0.6723, 0.3512, 0.6229], ["O", 0.576, 0.9766, 0.966], ["Y", 0.1086, 0.8687, 0.8692], ["Si", 0.1041, 0.8456, 0.7242], ["O", 0.9705, 0.2968, 0.9102], ["O", 0.9886, 0.3723, 0.8528], ["O", 0.0617, 0.3757, 0.7266], ["O", 0.0144, 0.537, 0.6936], ["Si", 0.457, 0.6056, 0.8825], ["O", 0.5548, 0.746, 0.7866], ["O", 0.0595, 0.7044, 0.9187], ["O", 0.8003, 0.4582, 0.8245], ["Si", 0.7439, 0.7715, 0.8555], ["O", 0.6285, 0.69, 0.8807], ["Si", 0.5902, 0.6312, 0.6629], ["O", 0.3101, 0.2641, 0.826], ["O", 0.9117, 0.676, 0.7912], ["O", 0.3306, 0.8649, 0.9462], ["O", 0.997, 0.8904, 0.7112], ["O", 0.9691, 0.5208, 0.9617], ["O", 0.0632, 0.1865, 0.8735], ["O", 0.5378, 0.2526, 0.8352], ["O", 0.6702, 0.9476, 0.661], ["O", 0.6819, 0.2613, 0.7916], ["O", 0.394, 0.5629, 0.9152], ["Si", 0.6706, 0.8855, 0.8008], ["N", 0.1709, 0.1059, 0.6787], ["Si", 0.1592, 0.0796, 0.9413], ["O", 0.4566, 0.4685, 0.961], ["O", 0.5648, 0.564, 0.7377], ["O", 0.7311, 0.8564, 0.9638], ["Si", 0.5538, 0.0935, 0.7873], ["O", 0.5945, 0.3268, 0.9609], ["N", 0.913, 0.8896, 0.8644], ["N", 0.2205, 0.008, 0.7372], ["O", 0.1752, 0.8077, 0.6273], ["O", 0.7836, 0.3078, 0.7124], ["O", 0.5516, 0.0506, 0.7556], ["Si", 0.2297, 0.4657, 0.7179], ["Si", 0.8569, 0.8423, 0.949], ["N", 0.982, 0.9611, 0.6305], ["Si", 0.0901, 0.2809, 0.7491], ["N", 0.8098, 0.0961, 0.8686], ["O", 0.5133, 0.3104, 0.7188], ["Si", 0.4544, 0.3115, 0.9463], ["O", 0.387, 0.4667, 0.8652], ["Y", 0.3613, 0.3255, 0.666], ["N", 0.1847, 0.4126, 0.9579], ["Si", 0.4358, 0.8526, 0.8862], ["O", 0.9776, 0.103, 0.8254], ["Si", 0.1291, 0.6491, 0.7152], ["Y", 0.3033, 0.2575, 0.8739], ["O", 0.4977, 0.0615, 0.6245], ["Si", 0.4669, 0.8505, 0.9458], ["O", 0.0748, 0.15, 0.7309], ["Si", 0.1206, 0.0593, 0.7127], ["O", 0.2678, 0.4086, 0.7478], ["O", 0.5094, 0.7035, 0.6778], ["Y", 0.3129, 0.9559, 0.6595], ["Si", 0.5105, 0.8487, 0.6711], ["O", 0.2892, 0.8488, 0.894], ["O", 0.7483, 0.6569, 0.8349], ["Si", 0.6575, 0.0003, 0.8453], ["O", 0.3973, 0.7058, 0.8717], ["Si", 0.6052, 0.4787, 0.7168], ["Y", 0.9398, 0.3586, 0.8081], ["Si", 0.0477, 0.2829, 0.9393], ["O", 0.9587, 0.4973, 0.6247], ["Si", 0.8153, 0.5013, 0.6346], ["O", 0.5076, 0.5295, 0.6344], ["O", 0.2178, 0.5199, 0.6168], ["Si", 0.9838, 0.0772, 0.7921], ["Si", 0.8314, 0.7985, 0.6358], ["O", 0.014, 0.9808, 0.9631], ["Si", 0.6426, 0.36, 0.8113], ["O", 0.9391, 0.1376, 0.6658], ["O", 0.9062, 0.1891, 0.959], ["N", 0.6854, 0.8654, 0.8369], ["O", 0.2823, 0.0535, 0.8509], ["O", 0.4042, 0.6859, 0.9622], ["Si", 0.0603, 0.1071, 0.652], ["N", 0.1781, 0.9846, 0.9167], ["O", 0.1789, 0.8432, 0.7845], ["Si", 0.9849, 0.6642, 0.9497], ["O", 0.0084, 0.6959, 0.8429], ["O", 0.1072, 0.1833, 0.928], ["Si", 0.2294, 0.0033, 0.7745], ["O", 0.825, 0.9484, 0.7854], ["N", 0.0581, 0.6938, 0.7415], ["N", 0.6272, 0.0185, 0.8098], ["O", 0.7094, 0.1915, 0.6627], ["O", 0.1093, 0.0411, 0.7855], ["O", 0.7996, 0.4774, 0.6677], ["Si", 0.9618, 0.2613, 0.876], ["Si", 0.9335, 0.0442, 0.8566], ["Y", 0.1601, 0.6123, 0.648], ["O", 0.5251, 0.9778, 0.8641], ["O", 0.7749, 0.5379, 0.717], ["N", 0.306, 0.1768, 0.9614], ["O", 0.1761, 0.2442, 0.6324], ["Si", 0.596, 0.2065, 0.6428], ["O", 0.2624, 0.6282, 0.7183], ["Si", 0.8385, 0.4566, 0.6991], ["O", 0.0635, 0.5532, 0.7884], ["Y", 0.5715, 0.149, 0.7161], ["O", 0.1151, 0.8026, 0.9647], ["N", 0.846, 0.6879, 0.9577], ["Y", 0.7628, 0.0238, 0.9224], ["Si", 0.788, 0.104, 0.6528], ["O", 0.5611, 0.5021, 0.6842], ["O", 0.2691, 0.4276, 0.689], ["O", 0.7579, 0.7397, 0.6662], ["N", 0.8389, 0.6566, 0.623], ["Si", 0.2118, 0.8562, 0.9246], ["O", 0.3758, 0.7921, 0.6502], ["O", 0.4346, 0.3152, 0.9137], ["Si", 0.8728, 0.6313, 0.824], ["O", 0.1756, 0.7987, 0.6974], ["O", 0.8568, 0.9012, 0.9189], ["Si", 0.0526, 0.6851, 0.7778], ["O", 0.7038, 0.8075, 0.6208], ["Y", 0.4753, 0.5321, 0.7767], ["Si", 0.3703, 0.1602, 0.8247], ["N", 0.3888, 0.0923, 0.7931], ["O", 0.8127, 0.1349, 0.6205], ["N", 0.5378, 0.8759, 0.9145], ["O", 0.5866, 0.4436, 0.7945], ["N", 0.0123, 0.2337, 0.7795], ["O", 0.4736, 0.9469, 0.6908], ["Si", 0.3535, 0.5255, 0.947], ["O", 0.4698, 0.1914, 0.6636]]}, "definitions": "The barrier for holes is the channel's valence edge less the insulator's, and that for electrons is the insulator's conduction edge less the channel's. By our own rule, the glass's valence edge passes over one filled level for every 20 anions, which in oxides usually puts it 0.2 to 0.7 eV under the highest, and with nitrogen can put it further. Its conduction edge passes over up to as many empty levels that are spread over fewer than ten atoms.", "run_times": ["r²SCAN and HSE06 on the channel's crystal (4 atoms): 11 s on 16 vCPUs (Intel Xeon).", "melt, quench and vibrations of the glass with PET-MAD, 6 runs (109 atoms): 800 to 2,280 s each on 4 vCPUs (AMD EPYC, Intel Xeon).", "r²SCAN relaxation of the glass in the DFT code, 6 runs (109 atoms): 178 to 402 s each on 16 vCPUs (AMD EPYC).", "levels of the glass in the DFT code, once with HSE06 and twice with dielectric-dependent PBE0, 6 runs (109 atoms): 219 to 388 s each on 16 vCPUs (AMD EPYC, Intel Xeon).", "melt and quench of the insulator on the channel with PET-MAD, 10 runs (299 atoms): 759 to 1,941 s each on 16 vCPUs (AMD EPYC, Intel Xeon).", "r²SCAN relaxation of the stack in the DFT code, 10 runs (389 atoms): 534 to 835 s each on 16 vCPUs (AMD EPYC)."]}